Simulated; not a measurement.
{"material": "amorphous Ge₄₄Te₅₆ oxide", "family": "optical oxide films and glasses", "design": {"base": "Te", "second": "Ge", "second_percent": 44, "third": null, "third_percent": 0, "fourth": null, "fourth_percent": 0}, "nominal_atomic_percent": {"Ge": 14.67, "O": 66.67, "Te": 18.67}, "method": "One cell of this glass, which learned potentials quenched from the melt and DFT then relaxed. One cell's values scatter about the glass's. Springs kept the hot anions from pairing. So fast a quench leaves more disorder than a real glass has, and the composition may really crystallise or unmix. VASP then calculated the cells in r²SCAN+rVV10 at one k-point, without spin. A cell counts as relaxed if no force is over 0.15 eV/Å. A learned potential proposes how the ions follow a strain or a field, and directions in which it slides are pinned. That can leave one cell's modulus a fifth too high. The moduli are Voigt's averages, an upper bound. Neighbours are counted within 1.32 times the cation's usual distance to its three nearest anions, and their means are over the cations. The mean bond length averages each kind of bond's median. The formation energy is from the elements' crystals and molecules, whose runs had their own cutoff and k-meshes, with no correction. The electrons' responses are plain r²SCAN's. The spectrum is of independent electrons on a finer mesh, with the empty bands raised by HSE06's shift. Tauc's line is fitted where α is 30,000 to 200,000 per cm, and no gap is given where it ends well below the cells' lowest transitions. The index is at 633 nm, from ε∞ in a finite field, with that spectrum's dispersion.", "check_against_measurements": {"summary": "Against measurements on dense films and bulk glasses of oxides and oxynitrides, this method's mean error, and its root-mean-square error in a change, were: density 1% low and 5% (45 cases); Young's modulus 18% low and 21% (29 cases); index 1% high and 3% (34 cases); dielectric constant κ 3% low and 37% (76 cases); Tauc gap 13% low and 23% (31 cases, and 1 with no value). Over amorphous materials of all sorts, they were 1% high and 2% for 50 bond lengths, and 1% high and 13% for 53 coordination numbers. No formation energy or thermal conductivity was compared.", "properties": {"density": {"bar": "met", "least_change_taken_as_resolved": "12%"}, "Young's modulus": {"bar": "missed, with an error in a change of 21% (23% among films), against a bar of 11% and 64% for predicting no change", "least_change_taken_as_resolved": "26%"}, "refractive index": {"bar": "missed, with an error in a change of 4.1% among films, against a bar of 3.5% and 19% for predicting no change", "least_change_taken_as_resolved": "7%"}, "dielectric constant κ": {"bar": "missed, with an error in a change of 37% (45% among films), against a bar of 15% and 90% for predicting no change", "least_change_taken_as_resolved": "57%"}, "Tauc gap": {"bar": "missed, with an error in a change of 23%, against a bar of 9% and 39% for predicting no change", "least_change_taken_as_resolved": "26%"}, "mean bond length": {"bar": "missed, with an error in a change of 2.7% among films, against a bar of 2% and 22% for predicting no change", "least_change_taken_as_resolved": "4%"}, "mean coordination number": {"bar": "missed, with an error in a change of 13% (15% among films), against a bar of 10% and 69% for predicting no change", "least_change_taken_as_resolved": "17%"}}}, "atoms_in_the_cell": {"Ge": 15, "O": 68, "Te": 19}, "density_g_per_cm3": 5.055, "youngs_modulus_gpa": 46.111, "mean_coordination": 4.147, "mean_bond_length_angstrom": 1.868, "formation_energy_ev_per_atom": -1.359, "static_dielectric_constant": 13.808, "refractive_index": 1.992, "tauc_gap_ev": 3.856, "bulk_modulus_gpa": 31.451, "shear_modulus_gpa": 18.361, "electronic_dielectric_constant": 3.792, "hse06_gap_between_levels_at_gamma_ev": 4.12, "failures": [], "structure_from_the_learned_potential": {"cubic_cell_side_angstrom": 11.343, "positions_angstrom": {"Ge": [[10.95, 5.461, 6.367], [10.36, 3.502, 4.041], [3.797, 5.458, 7.795], [5.116, 1.799, 10.659], [10.539, 9.888, 8.998], [10.029, 2.487, 10.363], [8.912, 1.351, 5.331], [10.164, 10.022, 5.563], [2.353, 5.821, 10.522], [0.496, 5.962, 3.511], [2.419, 11.036, 1.649], [2.394, 8.304, 8.741], [9.309, 11.151, 0.355], [7.482, 3.478, 3.351], [2.982, 7.663, 5.953]], "O": [[6.899, 8.137, 9.438], [10.762, 3.424, 8.895], [9.141, 3.76, 2.806], [3.885, 5.436, 2.959], [7.647, 2.408, 4.756], [0.936, 9.688, 9.07], [4.676, 1.155, 0.91], [6.888, 4.97, 4.037], [3.156, 3.589, 7.143], [10.044, 8.167, 9.119], [10.811, 10.319, 0.919], [0.893, 4.909, 7.428], [9.756, 6.177, 7.416], [5.822, 11.237, 6.603], [4.075, 9.069, 5.995], [3.843, 7.165, 8.531], [8.291, 6.392, 10.963], [0.466, 2.013, 10.755], [6.461, 2.736, 2.185], [10.929, 10.01, 3.907], [0.054, 10.949, 6.413], [8.731, 10.969, 5.08], [2.759, 10.675, 11.32], [10.16, 6.452, 3.287], [6.072, 10.178, 1.322], [3.513, 6.013, 6.146], [1.542, 6.592, 2.293], [6.203, 5.467, 1.0], [10.367, 1.786, 4.381], [3.401, 9.8, 8.967], [3.707, 11.111, 2.822], [8.191, 9.952, 10.917], [5.311, 3.462, 5.675], [5.309, 7.594, 3.745], [9.917, 4.327, 5.521], [0.878, 4.985, 11.003], [1.419, 1.106, 1.966], [8.567, 11.17, 2.071], [6.517, 0.907, 10.18], [3.292, 1.787, 5.054], [2.475, 0.512, 7.166], [6.221, 0.314, 3.544], [5.961, 7.902, 0.38], [1.722, 8.084, 7.107], [8.498, 2.529, 9.457], [0.529, 4.171, 3.468], [5.202, 3.537, 10.764], [6.35, 6.284, 6.218], [10.11, 11.282, 9.925], [10.486, 6.586, 0.711], [6.901, 8.791, 5.645], [1.719, 7.414, 10.14], [9.403, 9.988, 7.572], [6.452, 2.489, 7.85], [0.662, 2.398, 6.422], [0.614, 6.331, 5.228], [8.73, 8.372, 1.977], [9.883, 8.289, 5.826], [2.806, 4.82, 9.162], [2.541, 7.795, 4.278], [3.887, 1.238, 9.506], [1.664, 9.562, 2.218], [9.016, 1.728, 7.004], [9.796, 4.063, 11.275], [2.715, 3.182, 0.535], [9.409, 1.546, 0.426], [3.712, 5.857, 0.265], [5.455, 4.873, 8.089]], "Te": [[6.427, 6.454, 10.525], [11.16, 9.048, 2.29], [1.005, 2.782, 1.074], [1.435, 0.806, 5.601], [4.655, 4.341, 1.2], [7.213, 10.129, 2.822], [6.321, 9.594, 10.755], [1.235, 3.177, 8.163], [4.258, 2.05, 6.665], [8.863, 6.509, 1.772], [2.35, 11.336, 9.526], [8.912, 7.961, 7.521], [4.84, 1.404, 2.81], [6.68, 4.263, 6.736], [3.482, 7.231, 2.693], [7.689, 1.169, 8.442], [10.439, 5.595, 10.38], [5.659, 9.451, 6.976], [6.883, 6.984, 4.549]]}}, "structure_relaxed_by_dft": {"cubic_cell_side_angstrom": 11.477, "positions_angstrom": {"Ge": [[11.078, 5.52, 6.437], [10.418, 3.573, 4.103], [3.83, 5.525, 7.906], [5.184, 1.832, 10.763], [10.722, 9.994, 9.096], [10.158, 2.498, 10.474], [8.967, 1.393, 5.41], [10.325, 10.21, 5.634], [2.345, 5.899, 10.611], [0.474, 6.021, 3.568], [2.491, 11.185, 1.661], [2.423, 8.412, 8.843], [9.472, 11.265, 0.356], [7.519, 3.509, 3.392], [3.02, 7.738, 6.05]], "O": [[7.07, 8.21, 9.637], [10.885, 3.4, 8.988], [9.189, 3.83, 2.867], [3.842, 5.463, 2.911], [7.691, 2.44, 4.811], [0.993, 9.791, 9.175], [4.755, 1.188, 0.897], [6.902, 4.999, 4.056], [3.193, 3.622, 7.261], [10.225, 8.263, 9.157], [10.97, 10.448, 0.978], [0.849, 4.955, 7.546], [9.9, 6.319, 7.454], [5.915, 11.26, 6.724], [4.12, 9.142, 6.109], [3.871, 7.248, 8.633], [8.382, 6.363, 11.146], [0.484, 2.04, 10.891], [6.541, 2.729, 2.196], [11.067, 10.197, 3.948], [0.112, 11.136, 6.461], [8.861, 11.128, 5.147], [2.776, 10.791, 11.45], [10.265, 6.535, 3.35], [6.246, 10.276, 1.336], [3.53, 6.071, 6.252], [1.526, 6.699, 2.373], [6.198, 5.514, 0.99], [10.433, 1.854, 4.469], [3.458, 9.914, 9.079], [3.832, 11.235, 2.778], [8.346, 10.06, 11.055], [5.345, 3.538, 5.777], [5.253, 7.55, 3.848], [9.999, 4.417, 5.591], [0.858, 5.076, 11.107], [1.523, 1.156, 1.953], [8.699, 11.304, 2.066], [6.593, 0.95, 10.27], [3.271, 1.917, 5.091], [2.465, 0.681, 7.22], [6.352, 0.302, 3.509], [6.136, 7.969, 0.424], [1.75, 8.168, 7.203], [8.61, 2.529, 9.571], [0.459, 4.225, 3.502], [5.214, 3.579, 10.868], [6.413, 6.299, 6.27], [10.295, 11.359, 10.073], [10.589, 6.595, 0.773], [6.902, 8.825, 5.621], [1.75, 7.515, 10.25], [9.615, 10.124, 7.642], [6.505, 2.525, 7.988], [0.626, 2.491, 6.507], [0.619, 6.376, 5.291], [8.902, 8.477, 1.989], [10.049, 8.456, 5.87], [2.796, 4.897, 9.246], [2.566, 7.854, 4.365], [3.932, 1.223, 9.645], [1.697, 9.739, 2.279], [9.049, 1.768, 7.088], [9.946, 4.072, 11.4], [2.726, 3.226, 0.476], [9.553, 1.535, 0.397], [3.714, 5.896, 0.229], [5.496, 4.936, 8.196]], "Te": [[6.539, 6.52, 10.69], [11.343, 9.215, 2.362], [1.043, 2.801, 1.059], [1.417, 0.937, 5.658], [4.645, 4.404, 1.154], [7.37, 10.264, 2.838], [6.49, 9.646, 10.916], [1.206, 3.223, 8.255], [4.238, 2.107, 6.7], [8.983, 6.618, 1.865], [2.431, 11.442, 9.662], [9.109, 8.102, 7.558], [4.968, 1.394, 2.783], [6.704, 4.29, 6.855], [3.479, 7.278, 2.773], [7.748, 1.213, 8.558], [10.524, 5.652, 10.573], [5.751, 9.474, 7.034], [6.873, 7.0, 4.59]]}}, "run_times": ["melt and quench on the learned potential PET-MAD-S 1.6 (with VASP's single points, to correct its pressure), 6 runs (102 atoms): 8,088 to 11,923 s each on 4 vCPUs (AMD EPYC).", "r²SCAN+rVV10 relaxation in VASP, 6 runs (102 atoms): 721 to 1,870 s each on 16 vCPUs (AMD EPYC, Intel Xeon).", "r²SCAN response to a field in VASP, 4 runs (102 atoms): 2,164 to 2,765 s each on 16 vCPUs (AMD EPYC).", "r²SCAN+rVV10 force constants in VASP, 4 runs (102 atoms): 874 to 1,802 s each on 16 vCPUs (AMD EPYC, Intel Xeon).", "r²SCAN+rVV10 elastic constants in VASP, 6 runs (102 atoms): 2,130 to 4,126 s each on 16 vCPUs (AMD EPYC).", "HSE06 levels in VASP, 4 runs (102 atoms): 260 to 365 s each on 16 vCPUs (AMD EPYC, Intel Xeon).", "r²SCAN optical spectrum in VASP, 4 runs (102 atoms): 451 to 1,703 s each on 16 vCPUs (AMD EPYC, Intel Xeon).", "r²SCAN response to a field in VASP (again, by damped steps, as the Born charges had missed their sum rule) (102 atoms): 5,111 s on 16 vCPUs (AMD EPYC)."]}